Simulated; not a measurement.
{"formula": "Hg2MnCl6", "space_group": "C2/m", "property": "relaxed structure and formation energy", "method": {"name": "r²SCAN+U+rVV10 (U = 1.7 eV on Mn)", "program": "dft", "known_error": "On oxides and halides with a U in our tests, it missed measured formation enthalpies by 0.03 eV per atom and volumes by 2% on average. Its competing phases and elements may have used any of our builds. Put on one zero, their energies agreed within 0.13 meV per atom in nine of ten, but about one magnetic run in fifty ended in another state."}, "notes": ["A learned potential took the relaxation's first steps, and DFT finished it. No distortion of lower symmetry was looked for, except any that an order of spins or orbitals brings, so the crystal may be unstable against one.", "The values with spin–orbit coupling rest on a further run, with no atom moved and the spins started along c. All the others leave it out.", "The hull is built from a list of measured and predicted phases of these elements, in the same method. Most of those were relaxed by a learned potential and then loosely by DFT, which in a few left the potential's cell as it was.", "The energies of the metals with a U, and of O₂, F₂ and Cl₂, each have a shift that is fitted to measured formation enthalpies.", "A label such as Cl1 counts that element's sites, in the structure's order.", "The formation energy is relative to solid Hg, Mn's fitted energy and Cl₂'s fitted energy.", "Our list of phases has no other structure of this formula, so none was compared.", "Its gap is called direct or indirect in the zone of the magnetic cell, which is twice as large as the crystal's primitive cell and folds its bands.", "In our tests on five chlorides and bromides, the gap in r²SCAN with a U was up to 1.5 eV too narrow.", "r²SCAN+U+rVV10 can choose the wrong magnetic order, or give one to a crystal that really has none."], "caution": "Some of these results are doubtful; see the notes after them.", "values": {"formation_energy_eV_per_atom": -1.033, "energy_above_hull_meV_per_atom": 26, "band_gap_eV": 2.27, "gap_is_direct": true, "least_direct_gap_eV": 2.27, "density_g_per_cm3": 5.01, "volume_Å3_per_atom": 24.61, "magnetic_order": "antiferromagnetic", "kind_of_order_is_decided_in_this_method": false, "net_moment_μB_per_formula_unit": 0.0, "formation_energy_with_spin_orbit_eV_per_atom": -1.024, "band_gap_with_spin_orbit_eV": 2.27, "dimensions_of_bonding": 2, "is_polar": false, "nearest_neighbours_Å": {"Mn–Cl": 2.55, "Hg–Cl": 2.64}, "neighbours": {"Hg": "6 Cl at 2.64 to 2.74 Å [HgCl₆ octahedron, angles 84 to 97°]", "Mn": "6 Cl (2 at 2.55 and 4 at 2.57 Å) [MnCl₆ octahedron, angles 84 to 96°]", "Cl1": "1 Mn at 2.55 Å and 2 Hg at 2.68 Å", "Cl2": "3 Hg (2 at 2.64 and 1 at 2.74 Å)", "Cl3": "2 Mn at 2.57 Å and 1 Hg at 2.70 Å"}, "shortest_distances_of_other_pairs_Å": {"Hg–Hg": 3.81, "Mn–Mn": 3.81, "Hg–Mn": 3.82}, "lowest_mixture_of_other_formulas": [{"formula": "HgCl2", "space_group": "Pnma", "share_of_atoms": 0.667, "formation_energy_eV_per_atom": -0.77, "structure_is_from": "the Materials Project"}, {"formula": "MnCl2", "space_group": "R-3m", "share_of_atoms": 0.333, "formation_energy_eV_per_atom": -1.635, "structure_is_from": "the Materials Project"}], "energy_above_that_mixture_meV_per_atom": 26}, "structure": {"cell": {"a": 13.329, "b": 3.806, "c": 8.903, "beta": 101.25}, "sites": [["Hg", "4i", 0.3292, 0, 0.6755], ["Mn", "2a", 0, 0, 0], ["Cl", "4i", 0.0271, 0, 0.2918], ["Cl", "4i", 0.3112, 0, 0.3635], ["Cl", "4i", 0.3689, 0, 0.9846]], "relaxed_in": "r²SCAN+U+rVV10 (U = 1.7 eV on Mn)", "before_relaxation": {"source": "a calculated one from the Alexandria database", "space_group": "C2/m", "cell": {"a": 14.115, "b": 3.843, "c": 9.672, "beta": 105.71}, "sites": [["Hg", "4i", 0.3272, 0, 0.6798], ["Mn", "2a", 0, 0, 0], ["Cl", "4i", 0.0335, 0, 0.2758], ["Cl", "4i", 0.3072, 0, 0.3748], ["Cl", "4i", 0.3762, 0, 0.9778]]}}, "notes_on_the_results": {"notes": ["Through its 6 Cl, Hg shares edges with 4 Hg and 2 Mn. Through its 6 Cl, Mn shares edges with 4 Hg and 2 Mn.", "The strongest bonds, judged by their lengths, form layers, and the shortest contact between those is Cl–Cl at 3.60 Å.", "The magnetic order is undecided, since the lowest states are too close to rank with confidence.", "The gap depends on the order: in r²SCAN+U+rVV10 and on the same k-points, another state, with a net moment of 5.0 μB per formula unit, has a gap that is 0.08 eV narrower.", "Occupations of the d shells' natural orbitals, out of 1 for each spin, with U = 1.7 eV on Mn: Mn, majority 1.00 × 5 and minority 0.09 × 2, 0.02 × 3."]}, "run_times": {"relaxation_and_ground_state": ["The learned potential PET-OMat, first guess at the structure, which DFT may not use (9 atoms): 6 s on 4 vCPUs (AMD EPYC).", "r²SCAN+U+rVV10 single point, 3 runs (9 atoms, spin-polarised): from 10 s (80 k-points, light settings) to 13 s (36 k-points) on 4 vCPUs (Intel Xeon), summing to 34 s.", "r²SCAN+U+rVV10 single point, 14 runs (spin-polarised, light settings): from 3 s (18 atoms, 24 k-points) to 28 s (36 atoms, 32 k-points) on 16 vCPUs, summing to 2.3 min.", "r²SCAN+U+rVV10 relaxation, 5 runs (spin-polarised): from 7 s (9 atoms, 36 k-points, 8 steps) to 10 s (18 atoms, 120 k-points, 2 steps) on 16 vCPUs, summing to 41 s.", "r²SCAN+U+rVV10 single point with band energies, 3 runs (18 atoms, spin-polarised): from 6 s (24 k-points, bands at 10 k-points) to 30 s (120 k-points, bands at 63 k-points) on 16 vCPUs (Intel Xeon), summing to 54 s.", "r²SCAN+U+rVV10+SOC single point with band energies (18 atoms, 24 k-points, bands at 10 k-points): 29 s on 16 vCPUs (Intel Xeon).", "Together these used 73 vCPU-minutes."]}}